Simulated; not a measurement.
{"formula": "NaBiSi2O6", "space_group": "C2/c", "property": "refractive index and optical absorption", "method": {"name": "r²SCAN with spin–orbit coupling, by independent particles, with the shift that would give HSE06's gap without the coupling, and without excitons, local fields or phonons", "program": "dft", "known_error": "In our tests it missed 15 measured gaps of compounds of Tl, Pb or Bi by 0.4 eV on average, mostly too low, and eight refractive indices were 4% too high."}, "notes": ["Each transition is smeared by 0.1 eV, which limits how well an onset is placed.", "The remaining notes are on the crystal's structure and ground state.", "With spin–orbit coupling a gap in r²SCAN is usually too narrow, so it needn't be nearer the real one than the gap without."], "structure": {"cell": {"a": 10.293, "b": 9.545, "c": 5.282, "beta": 103.63}, "sites": [["Na", "4e", 0, 0.0895, 0.25], ["Bi", "4e", 0, 0.7136, 0.25], ["Si", "8f", 0.2211, 0.4072, 0.2565], ["O", "8f", 0.1179, 0.1133, 0.67], ["O", "8f", 0.1351, 0.2693, 0.1655], ["O", "8f", 0.1792, 0.4772, 0.5136]], "relaxed_in": "r²SCAN", "starting_structure": "a calculated one from the Alexandria database"}, "values": {"refractive_index_at_long_wavelengths": 1.82, "electronic_permittivity": 3.3, "refractive_index_at_589_nm": 1.85, "refractive_index_at_589_nm_by_polarisation": {"at 32° from a": 1.81, "along b": 1.82, "at 46° from c": 1.93}, "birefringence_at_long_wavelengths": 0.102, "birefringence_at_589_nm": 0.113, "abbe_number": 33, "onset_of_direct_absorption_at_1_per_μm_eV": 4.65, "onset_above_band_gap_eV": 0.0, "onset_of_direct_absorption_at_10_per_μm_eV": 4.97, "direct_absorption_at_589_nm_per_μm": 0, "efficiency_of_an_ideal_solar_cell_0.5_μm_thick_by_direct_absorption_percent": 0.0}, "ground_state": {"method": "r²SCAN", "program": "dft", "energy_above_hull_meV_per_atom": 20, "magnetic_order": "none"}, "notes_on_the_results": {"notes": ["Every transition is moved up by 0.85 eV, which without the coupling would make the least direct gap 5.11 eV, as in HSE06. The coupling narrows r²SCAN's least direct gap by 0.46 eV, to 3.80 eV, which the shift makes 4.65 eV. It narrows r²SCAN's band gap by 0.46 eV, and the same change turns the 5.11 eV in HSE06 into 4.65 eV.", "Some polarisation reaches 1 per μm at 4.65 eV, and at 4.89 eV all of them do, a spread of 0.24 eV. The first polarisation lies at 33° from a and the last along b, 90° apart.", "Up to 12 eV, the mean ε₂, smoothed by 0.1 eV, has peaks of 2.0 at 5.2 eV, 4.0 at 7.0 eV, 4.8 at 7.9 eV and 2.7 at 8.8 eV.", "Without the coupling, by the same functional and shift, absorption would reach 1 per μm at 5.14 eV, which is 0.03 eV above its band gap of 5.11 eV; the spread between polarisations would be 0.41 eV; the index at 589 nm would be 1.83; the Abbe number would be 39.8; a film's efficiency would be 0.0%.", "The remaining notes are on the crystal's structure and ground state.", "Without spin–orbit coupling, a wide gap in r²SCAN of an oxide of Bi is typically within about 10% of the measured edge of absorption."]}, "run_times": {"this_property": ["r²SCAN single point (20 atoms, 40 k-points): 13 s on 4 vCPUs (Intel Xeon).", "HSE06 single point with band energies (20 atoms, 24 k-points, bands at 4 k-points): 23 s on 16 vCPUs (AMD EPYC).", "r²SCAN+SOC single point with band energies (20 atoms, 40 k-points, with a search for the band edges over many further k-points): 9 s on 16 vCPUs (AMD EPYC).", "r²SCAN+SOC single point with independent-particle optics (20 atoms, 54 k-points, 1,458-point k-mesh for the optics, 250 bands): 9.0 min on 16 vCPUs (AMD EPYC).", "r²SCAN single point with independent-particle optics (20 atoms, 54 k-points, 1,458-point k-mesh for the optics, 125 bands): 82 s on 16 vCPUs (Intel Xeon).", "r²SCAN single point with independent-particle optics (20 atoms, 75 k-points, 125 bands, k·p interpolation between the k-points): 91 s on 4 vCPUs (Intel Xeon).", "Together these used 3.0 vCPU-hours."]}}